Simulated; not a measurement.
{"formula": "MnFe3Ir12", "space_group": "P4/mmm", "property": "Mössbauer parameters", "of": {"nucleus": "193Ir"}, "method": {"name": "r²SCAN", "program": "dft", "known_error": "These runs use the DFT code's usual PAW data, as the ground state did."}, "notes": ["The hyperfine field rests on the calculated magnetic order, leaves out its orbital and dipolar parts, which can be as large, and isn't given as a value. It has hardly been tested at this nucleus, and may be several times off.", "Spin–orbit coupling is left out, which can move the gradients at and beside Ir. In our tests it moved some heavy elements' by next to nothing, and Bi's in Bi₂Se₃ by over half.", "The gradients are those of the magnetic state, whose order, uneven filling of the orbitals or slight distortion can give a site a gradient or an asymmetry that the structure's symmetry forbids.", "A range runs over a site's atoms, which the magnetic state makes differ.", "The remaining notes are on the crystal's structure and ground state.", "r²SCAN puts the magnetic metals Cr, Fe and Co too low in energy beside many of their compounds, so one that has been made can seem unstable, most of all where that element is among its competing phases.", "r²SCAN can give a metal moments that are too large, or that the real one lacks, and can choose the wrong order."], "caution": "The crystal's structure or ground state is in some doubt; see the notes after the results.", "values": {"sites": {"Ir1": {"isomer_shift_mm_per_s": 0.44, "quadrupole_splitting_mm_per_s": -0.73, "Vzz_1e21_V_per_m2": -4.76, "asymmetry": 0.02, "Vzz_axis": "along c", "contact_hyperfine_field_T": null}, "Ir2": {"isomer_shift_mm_per_s": 0.42, "quadrupole_splitting_mm_per_s": -0.82, "Vzz_1e21_V_per_m2": -5.24, "asymmetry": 0.23, "Vzz_axis": "along c", "contact_hyperfine_field_T": null}, "Ir3": {"isomer_shift_mm_per_s": 0.39, "quadrupole_splitting_mm_per_s": -0.85, "Vzz_1e21_V_per_m2": -5.54, "asymmetry": 0.0, "Vzz_axis": "along c", "contact_hyperfine_field_T": null}, "Ir4": {"isomer_shift_mm_per_s": {"from": 0.42, "to": 0.44}, "quadrupole_splitting_mm_per_s": {"from": -0.98, "to": -0.72}, "Vzz_1e21_V_per_m2": {"from": -6.34, "to": -4.6}, "asymmetry": {"from": 0.19, "to": 0.32}, "Vzz_axis": "at right angles to c", "contact_hyperfine_field_T": null}, "Ir5": {"isomer_shift_mm_per_s": {"from": 0.36, "to": 0.39}, "quadrupole_splitting_mm_per_s": {"from": -0.89, "to": -0.66}, "Vzz_1e21_V_per_m2": {"from": -5.76, "to": -4.26}, "asymmetry": {"from": 0.09, "to": 0.14}, "Vzz_axis": "at right angles to c", "contact_hyperfine_field_T": null}}, "mean_isomer_shift_mm_per_s": 0.41}, "structure": {"cell": {"a": 3.807, "c": 15.257}, "sites": [["Mn", "1a", 0, 0, 0], ["Fe", "1b", 0, 0, 0.5], ["Fe", "2g", 0, 0, 0.2504], ["Ir", "1c", 0.5, 0.5, 0], ["Ir", "1d", 0.5, 0.5, 0.5], ["Ir", "2h", 0.5, 0.5, 0.2504], ["Ir", "4i", 0, 0.5, 0.1254], ["Ir", "4i", 0, 0.5, 0.3751]], "relaxed_in": "r²SCAN", "starting_structure": "a calculated one from the Alexandria database"}, "ground_state": {"method": "r²SCAN", "program": "dft", "energy_above_hull_meV_per_atom": 27, "magnetic_order": "antiferromagnetic", "kind_of_order_is_decided_in_this_method": false}, "notes_on_the_results": {"notes": ["The parameters are for atoms at rest. Velocities are for the γ ray of 73 keV. The splitting has the sign of eQVzz, for the ground level's tabulated quadrupole moment Q of +751 mb (Stone, IAEA, INDC(NDS)-0833, 2021). A site's number counts its element's sites in the structure's order.", "At Ir1 the calculation gives a contact hyperfine field of zero.", "At Ir2 the calculation gives a contact hyperfine field of zero.", "At Ir3 the calculation gives a contact hyperfine field of zero.", "At Ir4 the calculation gives a contact hyperfine field of size 0.0 to 35.0 T.", "At Ir5 the calculation gives a contact hyperfine field of size 0.0 to 0.6 T.", "By Löwdin's projections in the DFT code, Ir3's d orbitals hold 7.96 electrons, and dxy + dx²−y² − (dxz + dyz)/2 − dz² is +0.10, with z along the axis of Vzz; Ir4's d orbitals hold 7.96 electrons, and dxy + dx²−y² − (dxz + dyz)/2 − dz² is +0.10, with z along the axis of Vzz; Ir5's d orbitals hold 7.96 electrons, and dxy + dx²−y² − (dxz + dyz)/2 − dz² is +0.10, with z along the axis of Vzz. These counts move charge from anions to cations, so they compare only between sites with like neighbours, and to about 0.03 electron. A positive imbalance makes Vzz more positive, but uneven p orbitals, which aren't counted, often outweigh it.", "The isomer shift is against Ir metal, from the density at the nucleus by a straight line that is fitted to the measured shifts of 7 sites. So few sites make the known error itself unsure, and five of them are complex ions, which we calculated in salts of our own choice.", "The remaining notes are on the crystal's structure and ground state.", "The magnetic order is undecided, since the lowest states are too close to rank with confidence.", "In its magnetic order, a distortion strains the crystal by up to 0.2%, which is averaged out in the structure that is given."]}, "run_times": {"this_property": ["r²SCAN single point with electric field gradients (32 atoms, 252 k-points, spin-polarised): 2.5 min on 16 vCPUs (Intel Xeon).", "r²SCAN single point with electric field gradients on a coarser k-mesh as a check (32 atoms, 112 k-points, spin-polarised): 83 s on 16 vCPUs (Intel Xeon).", "r²SCAN single point (32 atoms, 588 k-points, spin-polarised): 5.0 min on 16 vCPUs (AMD EPYC).", "Together these used 2.4 vCPU-hours."]}}